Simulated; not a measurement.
{"formula": "Co2SiP", "space_group": "P2_1/c", "property": "optical response and colour of a metal", "method": {"name": "r²SCAN", "program": "dft", "known_error": "In our tests on 21 metals, its reflectance near 633 nm missed the measured one by 4 percentage points in the median, but by 19 to 28 in copper, TiN and AuAl₂, and in an earlier test by 38 in VN."}, "notes": ["The spectrum is that of independent particles, without local fields or spin–orbit coupling. The free electrons' damping isn't calculated, but taken as 0.1 eV. The transitions between bands are smeared by 0.1 eV, and their lifetimes, which would smooth peaks and dips, are left out.", "A reflectance is a flat surface's at normal incidence, and the colour is that of its mirror reflection in daylight. They and ε are means over polarisations. The film is free-standing and has that mean ε, and the sunlight is AM1.5G. The sphere is far smaller than the wavelength, and a value for a range is a mean over photon energy.", "The lowest plasmon is taken as the first energy at which ε₁ rises through zero with an ε₂ under 2, or under 5 if that zero is sharp. The strongest peak of energy loss can lie far higher. Over 8 eV ε₁ often grazes zero, so the plasmon can be many eV wide, and another zero could have counted. Its energy hasn't been tested against measurement."], "values": {"unscreened_plasma_energy_of_free_electrons_eV": 2.73, "least_unscreened_plasma_energy_over_polarisations_eV": 2.05, "polarisation_of_plasmon_and_onset": "in the direction in which the crystal conducts best", "lowest_plasmon_eV": 22.01, "interband_onset_eV": null, "reflectance_percent": {"450 nm": 43, "550 nm": 50, "633 nm": 52, "650 nm": 53}, "permittivity_at_633_nm": {"ε1": 9.6, "ε2": 23}, "interband_ε2": {"0.5 eV": 19, "0.75 eV": 12, "1 eV": 9.9, "1.25 eV": 11, "1.5 eV": 17, "2 eV": 23, "3 eV": 12, "5 eV": 13}, "colour_CIELAB": {"L*": 76, "a*": 0, "b*": 7, "C*": 7}, "sunlight_absorbed_by_an_opaque_piece_percent": 52, "daylight_through_a_10_nm_film_percent": 23, "width_of_hyperbolic_range_eV": 0.0, "absorption_of_a_small_sphere_in_water_um2_per_um3": {"400 to 700 nm": 12, "700 to 1350 nm": 3.0}, "mean_interband_ε2_from_800_to_2500_nm": 13}, "structure": {"cell": {"a": 6.472, "b": 5.597, "c": 4.991, "beta": 90.12}, "sites": [["Co", "4e", 0.1087, 0.2014, 0.4968], ["Co", "4e", 0.3575, 0.6982, 0.002], ["Si", "4e", 0.3798, 0.0892, 0.1871], ["P", "4e", 0.1301, 0.5678, 0.3151]], "relaxed_in": "r²SCAN", "starting_structure": "a guess, made by putting other elements into another crystal's structure, and relaxing or resizing it with learned potentials"}, "ground_state": {"method": "r²SCAN", "program": "dft", "energy_above_hull_meV_per_atom": 0, "magnetic_order": "none"}, "notes_on_the_results": {"notes": ["The free electrons' plasma energy is 2.73 eV (3.6 along a, 2.3 along b and 2.1 along c). The plasmon is given for light polarised in the direction in which the crystal conducts best. That polarisation's ε₁ first rises through zero at 1.00 eV, but with an ε₂ of 13 that is too damped to count as a plasmon. The lowest zero that is sharp, or has little loss, is the plasmon at 22.01 eV.", "Up to 8 eV, the mean ε₂ of the transitions between bands has local peaks of 25 at 1.8 eV and 15 at 5.8 eV. For light polarised in the direction in which the crystal conducts best, the ε₂ of the transitions between bands is already over 1 at 0.3 eV, the lowest energy that is looked at, so no onset is given. A clear window, in which it stays under 1 just above the plasmon, is looked for only where the plasmon lies under 5 eV.", "At 633 nm, by axis, ε is 3.9 + 23i along a, 7.6 + 32i along b and 17 + 15i along c. Depending on the polarisation, the reflectance runs from 46 to 58%, a contrast of 12 points.", "The absorption of a small sphere of it in water has no strong, clear peak between 0.5 and 5 eV, but rises to 29 μm² per μm³ by 5 eV. The sphere's plasmon needs ε₁ near −3.5 and a small ε₂.", "From 0.44 eV to 0.99 eV, ε₁ is negative for one polarisation and positive for another, and that is the widest of several such stretches. But to count as hyperbolic it has to be larger in size than ε₂ in both, and no such range is 0.05 eV wide. Within that stretch it comes nearest at 0.72 eV, where ε is −19 + 29i along a and 12 + 3.5i along c.", "The remaining notes are on the crystal's structure and ground state.", "An estimate puts this formula's other structure higher. It rests on a stored DFT result in the DFT code's r²SCAN."]}, "run_times": {"this_property": ["r²SCAN single point with independent-particle optics (16 atoms, 336 k-points, 168-point k-mesh for the optics, 187 bands, k·p interpolation between the k-points): 58 s on 16 vCPUs (Intel Xeon)."]}}